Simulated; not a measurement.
{"material": "amorphous SiO₂/largely crystalline HfO₂ with an oxide layer of 75% Nb and 25% Ta", "family": "dipole layers between amorphous silica and largely crystalline hafnia", "design": {"dopant": "Ta", "codopant": "Nb", "share": 75}, "added_cations_1e14_per_cm2": {"Nb": 5.44, "Ta": 1.81}, "method": "Learned potentials made this structure. NEP89 quenched the two films, and PET-MAD relaxed them, and then, with every mass set to 25 u, melted the middle of the stack at 5000 K, held it at 3200 K for 4.5 ps, cooled it to 1400 K in 9 ps and then to 100 K, and relaxed it. r²SCAN at 500 eV (PAW, Γ point, dipole correction) then relaxed it for up to 12 steps, towards 0.12 eV/Å. Atoms tagged 0 stayed where the potentials put them, and those tagged 2 moved as one body. The undoped stacks' and crystalline oxides' values were calculated beforehand in the DFT code, with the same PAW files. A threshold shift is the vacuum step of a blank, which is the same stack with a layer of HfO₂, less this stack's.", "check_against_measurements": "This method missed its check: for six elements, differences between mean shifts were 0.32 V off, where 0.25 was allowed and predicting no change gives 0.44. That supports a large change's direction, and not its size. The other quantities are unchecked. No measured shift was compared for Nb.", "limits": "There is no silicon channel, gate metal or fixed charge, and the layer was put at the interface by hand. The potentials have no explicit long-range electrostatics. PET-MAD's energies favour large dipoles more than r²SCAN's do, so it probably exaggerates differences between layers. The slab's free faces can set its gap. The melt's height is fixed by an assumed volume for each oxide, which the added thickness mostly repeats.", "note": "This is one small glass. Its step scatters from glass to glass by 0.6 to 1.2 V, depending on the layer, so only the mean of many is a prediction. A state's shares are as the DFT code divides it among the atoms, and another division would give other shares.", "zero_of_the_shifts": "The blank only adds HfO₂ to HfO₂, which should shift nothing, yet its vacuum step lies 0.26 ± 0.05 V from that of the stack with no layer, for an unknown cause. So the zero of these shifts is unsure by about that much, and those from the blank were mostly more negative than the measured ones.", "threshold_shift_of_all_cells_V": {"mean": -0.292, "standard_error": 0.065, "cells": 128, "mean_from_the_stack_with_no_layer": -0.027}, "r2SCAN": {"vacuum_step_hafnia_less_silica_eV": -1.329, "slab_gap_eV": 3.859, "highest_filled_state_shares": {"O": 0.95, "Si": 0.0, "Hf": 0.04, "Nb": 0.01, "Ta": 0.0}, "lowest_empty_state_shares": {"O": 0.32, "Si": 0.0, "Hf": 0.03, "Nb": 0.44, "Ta": 0.2}, "threshold_shift_V": -0.053, "largest_force_left_eV_per_angstrom": 0.087, "dopants": {"Nb": {"effective_coordination_number": 3.97, "oxygen_bond_angstrom": 1.876, "share_of_its_oxygens_on_Si": 0.19, "share_of_its_oxygens_on_Hf": 0.5}, "Ta": {"effective_coordination_number": 5.35, "oxygen_bond_angstrom": 1.965, "share_of_its_oxygens_on_Si": 0.08, "share_of_its_oxygens_on_Hf": 0.42}}, "Si_O_Si_bridges": 45, "oxygens_on_one_Si": 6, "O_O_bonds": 0}, "structure_from_the_learned_potentials": {"cell_angstrom": [10.5, 10.5, 30.0], "elements": "O O O O O O O O Si O Si O O O Si O Si O O Si O Si O O Si Si Si O O O Si O O O Si O Si O O O Si O O O O O O O O Si Si Si Si O Si O O O O Si O O Si O Si O Si O O O Si Si Hf O O Hf Hf O O O O Hf O O O O O Hf O Hf O O O O Hf O O Hf O Hf O Hf O O O O O O Hf O O O O Hf Hf Hf O Hf O O Hf O O O Hf O Hf O O O Hf Hf O O Hf O Hf O O O Hf O Hf O Nb O O O O O O O Nb Nb O O O O O O O Ta Ta Nb O O O O O O Nb Nb", "tags": "0010101011011011001010000001111001010101011010001010001011110011101010112121222212122121111211212112121222112222121121221121221221221121111212111111111111111111111111111111", "positions_angstrom": [[5.346, 7.885, 5.612], [6.791, 5.822, 6.013], [9.021, 10.078, 10.019], [0.037, 2.566, 6.828], [5.493, 5.448, 11.917], [3.437, 4.273, 8.247], [7.99, 5.953, 12.513], [1.665, 0.792, 5.86], [5.21, 9.118, 11.038], [7.149, 1.501, 10.45], [1.586, 2.216, 6.622], [7.3, 5.031, 10.062], [10.457, 0.459, 12.173], [2.336, 8.826, 7.359], [8.339, 0.947, 9.477], [1.566, 3.381, 9.831], [7.77, 0.373, 6.461], [4.191, 5.452, 5.989], [7.326, 3.444, 12.209], [1.474, 7.513, 7.835], [5.176, 2.037, 12.307], [8.383, 5.905, 6.282], [7.542, 0.557, 8.056], [5.347, 9.317, 7.809], [9.937, 8.491, 6.072], [5.214, 8.133, 8.923], [2.143, 9.734, 5.998], [9.978, 5.04, 14.119], [4.028, 6.581, 14.42], [4.151, 8.121, 10.178], [0.917, 1.676, 12.594], [5.153, 6.782, 8.008], [8.458, 3.424, 8.148], [4.147, 4.102, 20.864], [2.932, 2.97, 9.062], [4.347, 10.474, 11.03], [5.375, 6.476, 6.411], [8.674, 9.038, 12.332], [8.534, 5.994, 7.908], [0.607, 8.82, 11.072], [9.028, 3.075, 6.65], [7.386, 9.17, 14.595], [9.83, 4.597, 9.946], [8.937, 9.77, 6.162], [10.454, 6.545, 11.912], [9.098, 7.178, 5.536], [3.725, 9.862, 5.556], [1.899, 6.135, 7.055], [9.674, 1.939, 9.691], [8.52, 4.809, 9.018], [7.334, 9.623, 13.065], [2.922, 4.879, 6.816], [5.168, 9.394, 6.18], [10.449, 7.977, 7.527], [9.813, 9.718, 11.381], [0.84, 8.941, 5.293], [6.391, 8.705, 9.951], [0.218, 2.97, 11.918], [2.469, 1.466, 12.146], [0.044, 3.183, 10.314], [6.382, 10.398, 5.747], [2.355, 1.893, 8.009], [1.128, 7.295, 11.022], [3.976, 2.369, 10.092], [6.767, 1.94, 11.979], [8.192, 1.866, 5.953], [3.932, 1.474, 11.45], [2.261, 3.598, 6.024], [1.45, 7.07, 9.425], [8.988, 4.465, 5.798], [9.444, 6.239, 13.146], [7.019, 4.96, 11.675], [3.992, 2.43, 24.282], [4.928, 7.392, 17.144], [2.702, 4.183, 24.652], [5.95, 7.627, 18.886], [1.326, 4.182, 23.182], [0.204, 9.432, 22.885], [7.984, 5.925, 22.691], [7.978, 9.427, 22.69], [10.141, 7.63, 16.89], [3.988, 9.43, 24.282], [9.643, 4.825, 17.138], [5.457, 5.931, 22.884], [5.142, 7.68, 24.703], [6.88, 4.211, 21.063], [2.73, 9.43, 22.699], [5.683, 4.359, 19.402], [6.51, 1.098, 17.186], [0.185, 4.117, 18.8], [1.675, 9.645, 19.128], [7.948, 7.678, 24.643], [6.81, 9.552, 19.082], [4.092, 10.334, 17.898], [1.325, 7.683, 23.183], [9.496, 7.846, 20.733], [2.697, 0.68, 24.653], [3.005, 9.512, 20.658], [1.563, 4.147, 21.091], [3.994, 5.93, 24.28], [1.55, 0.738, 21.06], [6.577, 4.181, 23.177], [6.814, 0.65, 21.055], [10.389, 7.682, 24.707], [5.144, 4.18, 24.704], [2.7, 7.683, 24.655], [1.543, 2.394, 19.053], [6.769, 2.397, 19.275], [9.237, 9.43, 24.274], [2.734, 5.934, 22.698], [0.206, 2.432, 22.886], [5.453, 9.432, 22.887], [4.528, 8.625, 19.964], [9.238, 2.431, 24.275], [5.603, 0.636, 19.123], [0.309, 0.714, 19.337], [5.14, 0.681, 24.706], [2.919, 2.507, 20.58], [7.947, 0.683, 24.639], [10.387, 0.681, 24.703], [0.347, 7.891, 19.049], [7.146, 5.93, 19.096], [7.95, 4.183, 24.652], [6.974, 7.688, 20.976], [6.57, 0.682, 23.174], [7.98, 2.439, 22.691], [8.199, 9.452, 20.569], [0.209, 5.933, 22.89], [10.391, 4.179, 24.705], [4.087, 0.793, 20.522], [1.323, 0.682, 23.181], [9.238, 5.929, 24.277], [1.147, 0.469, 17.085], [3.003, 8.774, 15.612], [6.572, 7.682, 23.173], [1.835, 7.593, 20.771], [2.829, 5.694, 20.454], [4.584, 6.074, 19.443], [1.598, 6.024, 15.757], [2.732, 2.428, 22.7], [8.463, 6.023, 20.601], [5.454, 2.432, 22.886], [8.203, 2.401, 20.672], [10.168, 6.038, 19.319], [8.644, 8.721, 15.969], [9.356, 4.029, 20.415], [2.48, 6.931, 11.841], [5.935, 8.994, 12.473], [6.546, 3.992, 17.383], [7.501, 8.135, 17.182], [3.758, 4.906, 16.647], [2.995, 4.296, 12.928], [10.31, 5.926, 15.826], [2.586, 9.627, 17.168], [2.027, 4.984, 18.724], [2.255, 7.742, 17.748], [0.782, 1.715, 14.224], [7.36, 0.754, 12.922], [9.358, 2.19, 18.495], [3.454, 2.087, 16.088], [8.846, 2.488, 15.81], [0.023, 1.636, 15.909], [3.442, 6.793, 16.24], [2.973, 3.278, 17.228], [4.196, 2.804, 18.724], [9.451, 10.429, 16.006], [9.642, 9.54, 18.916], [9.353, 7.302, 14.486], [9.391, 0.756, 20.791], [0.974, 3.127, 16.728], [3.763, 5.806, 12.719], [7.597, 2.525, 17.312]]}, "structure_after_r2SCAN": {"cell_angstrom": [10.5, 10.5, 30.0], "elements": "O O O O O O O O Si O Si O O O Si O Si O O Si O Si O O Si Si Si O O O Si O O O Si O Si O O O Si O O O O O O O O Si Si Si Si O Si O O O O Si O O Si O Si O Si O O O Si Si Hf O O Hf Hf O O O O Hf O O O O O Hf O Hf O O O O Hf O O Hf O Hf O Hf O O O O O O Hf O O O O Hf Hf Hf O Hf O O Hf O O O Hf O Hf O O O Hf Hf O O Hf O Hf O O O Hf O Hf O Nb O O O O O O O Nb Nb O O O O O O O Ta Ta Nb O O O O O O Nb Nb", "tags": "0010101011011011001010000001111001010101011010001010001011110011101010112121222212122121111211212112121222112222121121221121221221221121111212111111111111111111111111111111", "positions_angstrom": [[5.346, 7.885, 5.612], [6.791, 5.822, 6.013], [9.113, 10.046, 9.944], [0.037, 2.566, 6.828], [5.488, 5.313, 11.811], [3.437, 4.273, 8.247], [7.976, 5.905, 12.502], [1.665, 0.792, 5.86], [5.286, 9.103, 11.03], [7.194, 1.409, 10.469], [1.586, 2.216, 6.622], [7.298, 5.012, 10.04], [10.478, 0.451, 12.133], [2.336, 8.826, 7.359], [8.377, 0.912, 9.464], [1.571, 3.388, 9.821], [7.77, 0.373, 6.461], [4.191, 5.452, 5.989], [7.386, 3.394, 12.177], [1.474, 7.513, 7.835], [5.216, 2.006, 12.283], [8.383, 5.905, 6.282], [7.542, 0.557, 8.056], [5.347, 9.317, 7.809], [9.937, 8.491, 6.072], [5.214, 8.133, 8.923], [2.143, 9.734, 5.998], [10.12, 4.996, 13.922], [4.304, 6.474, 14.23], [4.196, 8.094, 10.216], [0.991, 1.633, 12.539], [5.153, 6.782, 8.008], [8.458, 3.424, 8.148], [4.669, 3.932, 20.625], [2.932, 2.97, 9.062], [4.453, 10.469, 10.948], [5.375, 6.476, 6.411], [8.706, 9.036, 12.258], [8.534, 5.994, 7.908], [0.685, 8.812, 11.086], [9.028, 3.075, 6.65], [7.553, 9.123, 14.574], [9.827, 4.574, 9.945], [8.937, 9.77, 6.162], [10.387, 6.534, 11.736], [9.098, 7.178, 5.536], [3.725, 9.862, 5.556], [1.899, 6.135, 7.055], [9.69, 1.929, 9.671], [8.52, 4.809, 9.018], [7.404, 9.612, 13.058], [2.922, 4.879, 6.816], [5.168, 9.394, 6.18], [10.449, 7.977, 7.527], [9.871, 9.703, 11.333], [0.84, 8.941, 5.293], [6.432, 8.677, 9.919], [0.262, 2.937, 11.907], [2.513, 1.396, 12.016], [0.055, 3.166, 10.311], [6.382, 10.398, 5.747], [2.355, 1.893, 8.009], [1.144, 7.271, 10.985], [4.02, 2.38, 10.053], [6.811, 1.894, 11.982], [8.192, 1.866, 5.953], [3.997, 1.45, 11.386], [2.261, 3.598, 6.024], [1.478, 7.068, 9.402], [8.988, 4.465, 5.798], [9.476, 6.189, 13.019], [7.034, 4.897, 11.645], [4.547, 2.273, 24.032], [5.292, 7.172, 16.934], [3.258, 4.027, 24.402], [6.416, 7.447, 18.628], [1.882, 4.025, 22.932], [0.759, 9.276, 22.635], [8.539, 5.769, 22.441], [8.534, 9.27, 22.441], [10.485, 7.521, 16.673], [4.544, 9.273, 24.032], [10.019, 4.682, 16.889], [6.012, 5.774, 22.634], [5.698, 7.524, 24.453], [7.414, 4.049, 20.815], [3.286, 9.274, 22.449], [6.168, 4.185, 19.157], [6.893, 0.959, 16.893], [0.697, 3.988, 18.453], [2.169, 9.49, 18.878], [8.504, 7.522, 24.393], [7.263, 9.411, 18.865], [4.585, 10.127, 17.698], [1.881, 7.526, 22.934], [9.983, 7.68, 20.466], [3.253, 0.524, 24.404], [3.509, 9.347, 20.4], [2.1, 3.985, 20.846], [4.549, 5.773, 24.03], [2.062, 0.598, 20.802], [7.133, 4.025, 22.927], [7.332, 0.525, 20.81], [10.944, 7.526, 24.457], [5.7, 4.024, 24.454], [3.256, 7.526, 24.405], [2.071, 2.245, 18.774], [7.328, 2.25, 18.973], [9.792, 9.273, 24.025], [3.289, 5.777, 22.448], [0.762, 2.276, 22.636], [6.008, 9.276, 22.637], [5.002, 8.4, 19.758], [9.794, 2.275, 24.025], [6.087, 0.51, 18.859], [0.827, 0.56, 19.044], [5.695, 0.525, 24.456], [3.431, 2.342, 20.331], [8.502, 0.526, 24.39], [10.942, 0.525, 24.454], [0.815, 7.74, 18.776], [7.634, 5.747, 18.841], [8.505, 4.027, 24.402], [7.493, 7.515, 20.714], [7.125, 0.526, 22.924], [8.536, 2.283, 22.442], [8.696, 9.3, 20.303], [0.765, 5.777, 22.641], [10.947, 4.023, 24.456], [4.601, 0.622, 20.278], [1.879, 0.525, 22.932], [9.794, 5.773, 24.028], [1.541, 0.3, 16.861], [3.427, 8.646, 15.391], [7.128, 7.525, 22.924], [2.333, 7.433, 20.54], [3.34, 5.543, 20.217], [5.082, 5.883, 19.19], [1.896, 5.913, 15.503], [3.287, 2.272, 22.45], [8.962, 5.854, 20.323], [6.01, 2.276, 22.636], [8.673, 2.248, 20.455], [10.665, 5.879, 19.05], [8.928, 8.621, 15.804], [9.857, 3.788, 20.011], [2.446, 6.82, 11.825], [5.998, 8.998, 12.47], [6.877, 3.845, 17.096], [7.853, 7.908, 17.022], [4.104, 4.684, 16.32], [3.038, 4.187, 12.945], [10.608, 5.849, 15.598], [3.047, 9.532, 16.912], [2.539, 4.857, 18.482], [2.633, 7.608, 17.47], [1.015, 1.615, 14.161], [7.399, 0.743, 12.965], [9.944, 1.939, 17.902], [3.829, 1.741, 15.948], [9.132, 2.395, 15.451], [0.287, 1.549, 15.876], [3.78, 6.592, 16.068], [3.416, 3.046, 16.991], [4.689, 2.617, 18.494], [9.742, 10.32, 15.89], [10.12, 9.39, 18.683], [9.524, 7.261, 14.332], [9.888, 0.653, 20.459], [1.444, 3.042, 16.511], [3.786, 5.689, 12.617], [7.958, 2.405, 16.968]]}, "run_times": ["melt and quench of 2 cells with the learned potential PET-MAD, 64 runs (172 atoms): 2,526 to 6,703 s each on 4 vCPUs (AMD EPYC, Intel Xeon).", "r²SCAN relaxation, 128 runs (172 atoms): 105 to 1,336 s each on 16 vCPUs (AMD EPYC, Intel Xeon).", "HSE06 single point, 4 runs (172 atoms): 536 to 884 s each on 16 vCPUs (AMD EPYC)."]}